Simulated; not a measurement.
{"formula": "KNaAmTaO5", "space_group": "P4/nmm", "property": "band gap", "method": {"name": "HSE06, without phonons or spin–orbit coupling", "program": "our DFT code", "known_error": "We have no test on such magnets, and in our tests on four magnetic dioxides of actinides HSE06 missed the measured gap by 0.3 eV on average."}, "notes": ["With americium this gap may depend on the code: in our one test, of its diiodide, VASP's was 0.4 eV narrower than our DFT code's.", "Spin–orbit coupling, which is left out, splits a partly filled f shell, and may change this gap markedly.", "The remaining notes are on the crystal's structure and ground state.", "Nearly all the compounds of Am from which the hull is built are copies of like elements' compounds, so a missing competing phase is likelier than usual.", "A partly filled 5f shell has several states in r²SCAN, and a calculation can end in one that is up to 0.1 eV per atom above the lowest, with another gap and another ranking of the magnetic orders. In our tests against measurement, r²SCAN bound trivalent americium too weakly, by about 0.8 eV for each Am atom, and tetravalent by 0.4. So it can make americium divalent where it really isn't.", "The ground state's moments on americium are the spins alone, without the orbital moments that spin–orbit coupling brings. In trivalent americium, the usual kind, the orbital moment cancels the spin, so americium may really have no moment.", "r²SCAN puts the filled 5f levels of americium too high and the empty ones too low, so the real gap may be much wider than r²SCAN's, as it was by 1.5 to 2 eV in our tests of three dioxides.", "r²SCAN can choose the wrong magnetic order, or give one to a crystal that really has none."], "values": {"band_gap_eV": 3.65, "gap_type": "indirect", "valence_top_at": "R", "conduction_bottom_at": "A", "least_direct_gap_eV": 3.72, "least_direct_gap_at": "A", "band_gap_with_spin_orbit_eV": null}, "structure": {"origin_choice": 2, "cell": {"a": 5.716, "c": 8.224}, "sites": [["K", "2a", 0.75, 0.25, 0], ["Na", "2c", 0.25, 0.25, 0.242], ["Am", "2b", 0.75, 0.25, 0.5], ["Ta", "2c", 0.25, 0.25, 0.742], ["O", "2c", 0.25, 0.25, 0.9659], ["O", "8j", 0.0192, 0.0192, 0.6714]], "relaxed_in": "r²SCAN", "starting_structure": "a guess, made by putting other elements into another crystal's structure, with its cell estimated from like compounds, by learned potentials and a fit to DFT's volumes"}, "ground_state": {"method": "r²SCAN", "program": "our DFT code", "energy_above_hull_meV_per_atom": 0, "band_gap_eV": 1.03, "band_gap_with_spin_orbit_eV": 0.72, "magnetic_order": "antiferromagnetic"}, "notes_on_the_results": {"notes": ["HSE06 with spin–orbit coupling isn't set up here for magnets. The change that the coupling makes in r²SCAN would leave a gap of 3.34 eV, but what it does to this partly filled shell there needn't hold in HSE06."]}, "run_times": {"this_property": ["Our DFT code, HSE06 single point with band energies, 2 runs (18 atoms, 32 k-points, bands at 1 k-point, spin-polarised): 1.9 to 2.6 min each on 16 vCPUs (Intel Xeon).", "Our DFT code, PBEsol+U single point, 2 runs (18 atoms, 8 k-points, spin-polarised): 11 to 16 s each on 4 vCPUs (Intel Xeon).", "Our DFT code, PBEsol+U search for the lowest filling of the orbitals (18 atoms, 8 k-points, spin-polarised, light settings): 32 s on 4 vCPUs (Intel Xeon).", "Together these used 76 vCPU-minutes."]}}